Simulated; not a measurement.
{"formula": "CsGdHgSe3", "space_group": "Cmcm", "property": "Mössbauer parameters", "of": {"nucleus": "155Gd"}, "method": {"name": "r²SCAN+rVV10", "program": "dft", "known_error": "In our tests its isomer shifts missed 17 measured ones by 0.02 mm/s on average, of a range of 0.7."}, "notes": ["The parameters are for atoms at rest. Velocities are for the γ ray of 86.5 keV. The coupling is eQVzz, for the ground level's tabulated quadrupole moment Q of +1270 mb (Stone, IAEA, INDC(NDS)-0833, 2021).", "The isomer shift is against a source in SmPd₃, from the density at the nucleus by a straight line that is fitted to the measured shifts of 17 sites. Thirteen of those sites are in closely related silicides, and none is in an oxide. In our tests on three metals, Vzz was 0.4 to 1.6 times the measured one.", "Spin–orbit coupling is left out, which can move the gradients at and beside Gd and Hg. In our tests it moved some heavy elements' by next to nothing, and Bi's in Bi₂Se₃ by over half.", "The gradients are those of the magnetic state, whose order, uneven filling of the orbitals or slight distortion can give a site a gradient or an asymmetry that the structure's symmetry forbids.", "The remaining notes are on the crystal's structure and ground state.", "The gap in r²SCAN+rVV10 is typically 20 to 30% too narrow, by our tests.", "r²SCAN+rVV10 can choose the wrong magnetic order, or give one to a crystal that really has none."], "structure": {"cell": {"a": 4.27, "b": 15.812, "c": 11.096}, "sites": [["Cs", "4c", 0, 0.2564, 0.25], ["Gd", "4a", 0, 0, 0], ["Hg", "4c", 0, 0.5479, 0.25], ["Se", "4c", 0, 0.9395, 0.25], ["Se", "8f", 0, 0.3768, 0.5421]], "relaxed_in": "r²SCAN+rVV10", "starting_structure": "a measured one from the Crystallography Open Database"}, "values": {"sites": {"Gd": {"isomer_shift_mm_per_s": 0.55, "quadrupole_coupling_mm_per_s": 3.18, "Vzz_1e21_V_per_m2": 7.23, "asymmetry": 0.17, "Vzz_axis": "at 72° to its shortest bond (to Se)"}}}, "ground_state": {"method": "r²SCAN+rVV10", "program": "dft", "energy_above_hull_meV_per_atom": 0, "magnetic_order": "antiferromagnetic"}, "notes_on_the_results": {"notes": ["No hyperfine field is given, since in our tests at Eu and Gd its contact part was 3 to 8 times the whole measured field."]}, "run_times": {"this_property": ["r²SCAN+rVV10 single point with electric field gradients (24 atoms, 72 k-points, spin-polarised): 82 s on 16 vCPUs (AMD EPYC)."]}}